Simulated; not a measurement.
{"formula": "Mg2Al2Te2S3", "space_group": "P-3m1", "property": "refractive index and optical absorption", "method": {"name": "r²SCAN+rVV10 by independent particles, moved to HSE06's gap, without excitons, local fields, phonons or spin–orbit coupling", "program": "dft", "known_error": "In our tests on 54 crystals with direct gaps over 1.2 eV, it missed the refractive index measured below the gap by 3% on average, while Abbe numbers were about a quarter too high, and absorption near the edge was often only half the measured."}, "notes": ["Local fields would lower the index and the absorption most for light polarised perpendicular to its layers. In our tests on four layered semiconductors, that index less the one within the layers was 0.2 to 0.6 too high, so a large birefringence may be half the real one, and a small one many times too small or of the wrong sign. If p, d or f levels of Te form a band edge, spin–orbit coupling mixes them, which can brighten a weak or forbidden transition, though not one that parity forbids.", "The onsets share the error of HSE06's gap. In our tests on 150 semiconductors to which it gave 1 to 4 eV, HSE06 missed the measured gap by 0.3 eV on average, and was up to about 1 eV too narrow in ionic ones.", "The remaining notes are on the crystal's structure and ground state.", "The gap in r²SCAN+rVV10 is typically 20 to 30% too narrow, by our tests.", "With spin–orbit coupling a gap in r²SCAN+rVV10 is usually too narrow, so it needn't be nearer the real one than the gap without."], "caution": "Some of these results are doubtful; see the notes after them.", "structure": {"cell": {"a": 3.939, "c": 16.065}, "sites": [["Mg", "2d", "1/3", "2/3", 0.0915], ["Al", "2d", "1/3", "2/3", 0.6945], ["Te", "2d", "1/3", "2/3", 0.3868], ["S", "1a", 0, 0, 0], ["S", "2d", "1/3", "2/3", 0.8296]], "relaxed_in": "r²SCAN+rVV10", "starting_structure": "a calculated one, made by putting other elements into a structure from the Materials Project or the Crystallography Open Database and relaxing it with the learned potential PET-OMat"}, "values": {"refractive_index_at_long_wavelengths": 2.39, "electronic_permittivity": 5.72, "refractive_index_at_589_nm": 2.52, "refractive_index_at_589_nm_by_polarisation": {"across c": 2.54, "along c": 2.47}, "birefringence_at_long_wavelengths": 0.056, "birefringence_at_589_nm": 0.075, "abbe_number": 15, "onset_of_direct_absorption_at_1_per_μm_eV": 3.67, "onset_above_band_gap_eV": 0.7, "onset_of_direct_absorption_at_10_per_μm_eV": 4.14, "direct_absorption_at_589_nm_per_μm": 0, "efficiency_of_an_ideal_solar_cell_0.5_μm_thick_by_direct_absorption_percent": 0.5}, "ground_state": {"method": "r²SCAN+rVV10", "program": "dft", "energy_above_hull_meV_per_atom": 34, "magnetic_order": "none"}, "notes_on_the_results": {"notes": ["Every transition is moved up by 0.46 eV, which makes the least direct gap 3.65 eV, as in HSE06. The band gap in HSE06 is 2.97 eV, and without phonons nothing is absorbed between the two.", "The transition across r²SCAN+rVV10's least direct gap, at M, is weak: its Kane energy 2|p|²/m is 0.99 eV, as a mean over polarisations (1.5 across c and 0.00 along c). The first transition at that point whose mean Kane energy is 1 eV or more lies 0.75 eV higher.", "The polarisations' onsets lie close together: their spread, from where one reaches 1 per μm to where all do, is 0.04 eV.", "Up to 11 eV, the mean ε₂, smoothed, has peaks of 12 at 5.6 eV and 10 at 6.5 eV.", "Sunlight (AM1.5G) offers 2.0 mA/cm² above the band gap of 2.97 eV, of which a film 500 nm thick on a mirror, with no reflection at its front, absorbs 0.2 by direct transitions. With only the radiative loss of a perfect absorber with that gap, a film's efficiency would be 0.5%. With so indirect a gap a real film also absorbs with a phonon's help, as silicon does, and could be far more efficient.", "Spin–orbit coupling, which is left out, narrows the least direct gap by 0.09 eV, and may move the onsets by as much."]}, "run_times": {"this_property": ["HSE06 single point with band energies (9 atoms, 72 k-points, bands at 1 k-point): 12 s on 16 vCPUs (AMD EPYC).", "r²SCAN+rVV10 single point with independent-particle optics, 2 runs (9 atoms, 98 k-points): 13 s (1 k-point for the optics, 19 empty bands) and 2.2 min (41 empty bands) on 4 vCPUs (AMD EPYC).", "Together these used 13 vCPU-minutes."]}}